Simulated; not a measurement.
{"fragment": "CH3NCH2", "formula": "C2H5N", "covered_by": "N*, 9 in the cell, or 5.9 a nm²", "face": "NbSi₂(10-12)", "about": "Part of a network of reactions for the thermal atomic layer deposition of NbSi2 on itself. The slab was cut from the crystal at rev-vdW-DF2's lattice (a = 4.810, c = 6.607 Å), and is 7.6 Å thick, with its lowest 52% of atoms held and Si outermost. In rev-vdW-DF2 it had the lowest surface energy, by only 1 to 3%, of 24 endings of 6 low-index faces that aren't polar, each in its smallest cell, at chemical potentials midway between those of the film's equilibria with its two neighbouring solids. In rev-vdW-DF2's tests of this slab with Cl, CO and an adatom, a finer k-mesh than the energies' moved an energy of adsorption by up to 0.006 eV (0.5%), a wider cell (where the site was the same) by 0.01 eV (1.0%), and more held layers by 0.03 eV (2.5%), where the percentages are of those energies' mean size.", "method": "Plane-wave PAW DFT in our DFT code. rev-vdW-DF2 made the structures and vibrations, from starts that learned potentials proposed, and r²SCAN+rVV10, optB88-vdW and RPBE are single points on those structures. optB88-vdW is close kin to rev-vdW-DF2, so their agreement shows little. RPBE has no dispersion, so it binds large fragments too weakly, to the slab and to each other. A star marks what is adsorbed. Energies are electronic, with no zero-point energy unless they say so. PET-MAD ran with D3 dispersion. The slab is Nb27Si60, with its lowest 45 atoms held, in a cell of 1.53 nm² by 25 Å, with a dipole correction. Its k-mesh is 2×2 shifted for structures and 3×3 shifted for energies, which are extrapolated from a Gaussian smearing of 0.2 eV. Each energy had a search for lower electronic states. rev-vdW-DF2's also tested for a magnet, and the other methods have spin only where it found one. In a bond or a structure the slab's atoms are marked (s) and the layer's (l), and z is from the slab's highest atom under the layer alone. Atoms count as bonded within 1.22 times the sum of their covalent radii plus 0.1 Å, and hollows of different stacking aren't told apart. Wavenumbers are with the slab held still, so by the reduced mass the stretch of a bond to one of its atoms is too low, by up to about half where that atom is much the lighter. The layer is held still too, so the stretch of a heavy atom's bond to one of its light atoms can be several times too low. The layer's copies are spectators, and whatever the equation names is added to them. Every structure has that same count, which stay whole on the slab but are arranged anew, and its energy is taken against the layer alone, as its own search arranged it, which needn't be the lowest way. What is added can squeeze the spectators into the rest of a small cell, which can cost more than on a wide face at this coverage. Only a metal atom that is added, bare or in a complex, may bond to spectators, and not if one of its ligands is their like. Any other bond to one counts as another species, and so as another step. Whether such a layer would form, or last at a process's temperature, isn't tested here.", "the_layer_alone_in_rev-vdW-DF2": {"copies_by_their_bonds": {"N to 2 Nb and 1 Si": 4, "N to 1 Nb and 2 Si": 3, "N to 1 Nb and 3 Si": 2}, "it_rebuilds_the_face": "It moves atoms of the slab by up to about 1.0 Å."}, "known_errors": ["Against 9 binding energies of H, O and small molecules on Ru, Rh and Ir, derived from measurements, the mean absolute error was 0.33 eV (29% of the mean size) in rev-vdW-DF2, 0.49 (43%) in r²SCAN+rVV10, 0.33 (29%) in optB88-vdW and 0.29 (25%) in RPBE. In rev-vdW-DF2, all of them were too strong. RPBE's error is mostly that of NH₃ and two alkanes, which it binds too weakly or not at all. In rev-vdW-DF2, 7 differences between them of over 0.2 eV (0.61 on average) were 25% off, and 100% had the right sign. So rev-vdW-DF2 missed our pass mark (0.2 eV and 25%, with differences under 50% off and 85% right in sign). Trends between faces are barely tested. No measured case had a halogen, a precursor or a large ligand, or was on Mo or a compound.", "That check is of clean faces. Among spectators only two values were checked, water's binding among O on Ru and CO's barrier to burning among O on Rh (with 0.44 of a layer, against the measured 0.5), and the mean absolute error was 0.18 eV (20% of the mean size) in rev-vdW-DF2, 0.33 (37%) in r²SCAN+rVV10, 0.18 (21%) in optB88-vdW and 0.27 (30%) in RPBE. These are too few for a pass.", "A lower arrangement may exist. A fragment that is no step's reactant has seldom had such a start.", "Of 161 random states and tops on covered faces, a search twice as long from another seed found one lower by over 0.1 eV for 29 (18%), by 1.12 eV at most, and only a higher one for 25. It found one for 1 of the 2 that had none.", "In 14 random cases with no spin in the narrower cells, VASP's r²SCAN+rVV10 gave the saddles' heights over their two ends within 0.008 eV of this program's on average (1.0% of their mean size), and 0.04 eV at worst."], "search": "The learned potential PET-MAD relaxed 118 starts, and then 64 changes to the lowest. Some were set aside, as one of the slab's atoms left its site (2 starts); it bonded to a spectator (1 start). Another learned potential relaxed the lowest again. DFT relaxed 4 of the proposed structures.", "reaction": "CH3NCH2(g) → CH3NCH2*", "its_energy_eV": {"covered": {"rev-vdW-DF2": -2.08, "r²SCAN+rVV10": -2.44, "optB88-vdW": -2.09, "RPBE": -1.05, "range": "1.39 eV, 73% of their mean size (0.36 eV without RPBE)", "signs": "agree"}, "clean": {"rev-vdW-DF2": -1.84, "r²SCAN+rVV10": -1.97, "optB88-vdW": -1.84, "RPBE": -0.87}}, "rise_from_the_clean_face_eV": {"rev-vdW-DF2": -0.23, "r²SCAN+rVV10": -0.47, "optB88-vdW": -0.25, "RPBE": -0.18, "range": "0.29 eV, 103% of their mean size (0.24 eV without RPBE)", "signs": "agree"}, "in_rev-vdW-DF2": {"bonded": "C to 1 Si; N to 1 Nb and 1 Si", "bonded_on_the_clean_face": "C to 1 Si; N to 1 Nb and 1 Si", "bonds_to_the_slab_Å": {"C1–Si(s)": [1.92], "N4–Si(s)": [1.75], "N4–Nb(s)": [2.65]}, "own_bonds_Å": {"C1–H2": 1.1, "C1–H3": 1.1, "C1–N4": 1.5, "N4–C5": 1.47, "C5–H6": 1.1, "C5–H7": 1.1, "C5–H8": 1.1}, "bader_charge_e": -1.33, "bader_charges_e": {"C1": -0.35, "H2": 0.05, "H3": 0.03, "N4": -1.43, "C5": 0.31, "H6": 0.03, "H7": 0.01, "H8": 0.02}, "work_function_eV": {"the_layer_alone": 4.75, "with_it": 4.38}, "to_the_nearest_spectators_Å": ["C1–N(l) 2.77", "H2–N(l) 2.83", "N4–N(l) 2.91"], "structure_Å": "C1 0.00 0.00 1.12; H2 0.49 0.96 1.35; H3 -0.09 -0.57 2.06; N4 -1.37 0.18 0.56; C5 -2.45 -0.04 1.53; H6 -2.44 -1.09 1.86; H7 -2.33 0.62 2.41; H8 -3.43 0.17 1.07; Si(s) 0.98 -1.12 -0.09; Nb(s) -1.35 -1.28 -1.65; Si(s) -1.46 1.52 -0.58; N(l) -0.22 -2.37 -0.30; N(l) 2.85 1.22 -0.18; N(l) 0.00 2.39 -0.77"}, "doubts": ["Some of these results are doubtful; see the notes after them."], "notes_on_the_results": {"doubts": ["CH3NCH2*, with the layer, moves an atom of the slab by about 1.05 Å, so it doesn't simply lie on the face as that was cut."]}, "run_times": ["a search for a fragment's layers with the learned potential PET-MAD (111 atoms): 4,624 s on 16 vCPUs (AMD EPYC).", "anneals by molecular dynamics, and relaxations with a learned potential, and not DFT (96 atoms): 136 s on one shared H100.", "relaxations with a learned potential, and not DFT, 2 runs (96 to 104 atoms): 1 to 2 s each on one shared H100.", "rev-vdW-DF2 relaxation of a slab in our DFT code, 9 runs (96 to 104 atoms): 78 to 286 s each on 16 vCPUs (AMD EPYC, Intel Xeon).", "rev-vdW-DF2 single point on a slab in our DFT code, with a search for lower electronic states, 7 runs (96 to 104 atoms): 32 to 748 s each on 16 vCPUs (AMD EPYC, Intel Xeon).", "a search for a fragment's poses with the learned potential PET-MAD (95 atoms): 610 s on 16 vCPUs (Intel Xeon).", "a search for a fragment's poses among spectators with the learned potential PET-MAD (104 atoms): 1,076 s on 16 vCPUs (Intel Xeon).", "r²SCAN+rVV10 single point on a slab in our DFT code, with a search for lower electronic states, 3 runs (96 to 104 atoms): 123 to 544 s each on 16 vCPUs (AMD EPYC, Intel Xeon).", "optB88-vdW single point on a slab in our DFT code, with a search for lower electronic states, 3 runs (96 to 104 atoms): 45 to 329 s each on 16 vCPUs (AMD EPYC, Intel Xeon).", "RPBE single point on a slab in our DFT code, with a search for lower electronic states, 3 runs (96 to 104 atoms): 42 to 48 s each on 16 vCPUs (AMD EPYC).", "rev-vdW-DF2 force constants of an adsorbate by finite differences in our DFT code, 2 runs (104 atoms): 506 to 842 s each on 16 vCPUs (Intel Xeon)."]}